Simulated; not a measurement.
{"formula": "Sc2MgAg3", "space_group": "P4/mmm", "property": "plasma frequency and Fermi velocity", "method": {"name": "r²SCAN", "program": "The DFT code and BoltzTraP2 26.3.1", "known_error": "In our tests on 28 metals, its plasma frequencies missed the measured ones by 13% in the median and were mostly too high, most of all in the magnets Fe and FeSn, at 1.7 and 2.6 times the measured."}, "notes": ["BoltzTraP2 interpolated the bands from 424 irreducible k-points. The sums over the Fermi surface are at 300 K, without spin–orbit coupling. The plasma frequency is Drude's, unscreened. All electrons are taken to have one mean free path λ, which isn't calculated. Correlations that make electrons heavier are left out."], "values": {"plasma_frequency_eV": 5.15, "rms_fermi_velocity_1e5_m_per_s": 5.38, "resistivity_times_mean_free_path_1e-16_ohm_m2": 11.0, "lowest_plasma_frequency_eV": 5.14, "highest_plasma_frequency_eV": 5.16, "resistivity_times_mean_free_path_along_best_axis_1e-16_ohm_m2": 10.8, "resistivity_times_mean_free_path_along_worst_axis_1e-16_ohm_m2": 11.4}, "structure": {"cell": {"a": 3.381, "c": 10.161}, "sites": [["Sc", "2g", 0, 0, 0.33], ["Mg", "1a", 0, 0, 0], ["Ag", "1d", 0.5, 0.5, 0.5], ["Ag", "2h", 0.5, 0.5, 0.1622]], "relaxed_in": "r²SCAN", "starting_structure": "a calculated one from the Alexandria database"}, "ground_state": {"method": "r²SCAN", "program": "dft", "energy_above_hull_meV_per_atom": 16, "magnetic_order": "none"}, "notes_on_the_results": {"notes": ["The plasma frequency is 5.16 eV in the ab plane and 5.14 along c, with a root mean square of 5.15. On their own k-mesh, these sums have 0.68 states per eV and atom at the Fermi level.", "The resistivity times λ is 10.8 × 10⁻¹⁶ Ω m² in the ab plane and 11.4 along c, with a harmonic mean of 11.0."]}, "run_times": {"this_property": ["r²SCAN single point with band energies, 2 runs (6 atoms, 384 k-points): 12 s (bands at 72 k-points) and 12 s (bands at 180 k-points) on 4 vCPUs (AMD EPYC).", "r²SCAN single point with band energies, 3 runs (6 atoms, 384 k-points): from 7 s to 7 s (both of those: bands at 320 k-points) on 16 vCPUs (AMD EPYC), summing to 21 s.", "BoltzTraP2, band interpolation and Boltzmann transport, 3 runs (6 atoms, 5 bands): from 11 s (72 irreducible k-points) to 17 s (424 irreducible k-points) on 4 vCPUs, summing to 40 s.", "Together these used 9.9 vCPU-minutes."]}}